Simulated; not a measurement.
{"material": "WGe₂ on InAlAs₂(110)", "family": "semiconductors under one contact", "design": {"semiconductor": "InAlAs2", "face": "(110)", "contact": "WGe2"}, "name": "WGe₂ on InAlAs₂(110)", "semiconductor": "InAlAs2", "semiconductor_face": "(110)", "contact": "WGe2", "contact_structure": "MoSi₂ type", "contact_space_group": "I4/mmm", "spin": "none, so any magnetic order is left out", "terminating_element": null, "segregated_element": null, "method": "Periodic cells of alternating semiconductor and contact, each with two interfaces and its own orientation of the contact, which takes the strain. The learned potential PET-MAD chose each cell's endings and arrangement. Our DFT code then relaxed all but the semiconductor's middle in r²SCAN (PAW, 480 eV). A barrier joins r²SCAN's Fermi level to the bulk's HSE06 band edges through the electrostatic potential in that middle, with spin–orbit coupling in the valence edge. It and the interface energy are means of the cell's two interfaces. The interface energy is against the bulk semiconductor and the strained contact, whose strain energy is the learned potential's, at the chemical potentials given, which are in the middle of any range that is left free, and against the pure element for any added atoms. That with no reservoir has each cell at the potentials that favour it least, of those that the two crystals allow with the difference between the two mixed elements held as given. A relaxation has settled once its forces are under 0.12 eV/Å and the next step promises under 0.03 eV, or once they are under 0.35 eV/Å and two steps have gained under 0.03 eV.", "check_against_measurements": {"summary": "The calculated electron barriers were compared with 84 published values, for cleanly laid metals and a few silicides on 16 semiconductors, and their difference between two semiconductors under one contact was 0.42 eV off (root mean square), or 0.38 eV without two partly finished cases. Diamond, SiC, GaN and ZnO were then set aside, as their barriers had been 0.6 to 1.2 eV off in separate checks of changing the contact, and on the other eleven it was 0.30 eV off, against 0.58 eV for predicting none, with barriers that were 0.16 eV too low on average, and nearly 0.4 eV on ZnS, ZnTe and CdTe. The difference between two contacts on one III–V crystal was worse than predicting none, and so was that between two nitrides or other such compounds on Si or Ge. On Ge, counting a later comparison, six of the seven contacts that were calculated under 0.35 eV measure 0.49 to 0.60. The ordered alloys, InAs, GaSb, AlSb, AlP, BP, BAs, BeTe, CdSe, the polar faces of CdS, compound contacts on any of these but Si and Ge, hole barriers, interface energies and the effect of changing the face are unchecked.", "properties": {"electron barrier": {"bar": "missed, with an error in a change of 0.42 eV, against a bar of 0.40 and 1.50 for predicting no change, once two partly finished cases are counted", "least_change_taken_as_resolved": "0.45 eV"}}, "failed": {"a barrier's change between two contacts on one III–V crystal": "an error in a change of 0.22 eV, against a bar of 0.40 and 0.17 for predicting no change", "a barrier's change between two nitrides or other such compounds on Si or Ge": "an error in a change of 0.36 eV, against a bar of 0.40 and 0.26 for predicting no change"}}, "notes": ["arsenic's chemical potential is against its layers as r²SCAN relaxed them, which lie much further apart than in grey arsenic", "every interface is clean and at 0 K; the search lets the outer 3 to 4 Å of each crystal mix, which for a reactive metal can take up most or all of the contact, as that may be only 11 Å thick", "the search is short and can miss the lowest arrangement, and the barriers have no image lowering or band bending", "the k-mesh is shifted to leave out the zone's centre, so states at a band's very edge aren't sampled; a negative barrier means that the Fermi level lies in the band, and its size is rough", "VASP supplied the band edges' small steps from the k-mesh to the true extrema, and the spin–orbit shift", "the two mixed elements' chemical potentials differ as the energies of formation of InAs and AlAs do, or as nearly as the contact allows", "InAlAs₂ is an ordered crystal, which stands for the alloy with equal parts"], "electron_barrier_eV": 0.46, "hole_barrier_eV": 0.9, "hse06_band_gap_eV": 1.36, "interface_energy_J_per_m2": 1.31, "interface_energy_with_no_reservoir_J_per_m2": 1.35, "values_are": "means over the cells", "cells_without_a_result": 0, "barrier_standard_error_eV": 0.07, "barrier_standard_error_is": "from the 0.14 eV by which such a contact's cells usually scatter", "chemical_potentials_against_the_elements_eV": {"In": -0.37, "Al": -0.85, "As": -0.37, "W": 0.13, "Ge": 0.13}, "cells": [{"contact_face": "(001)", "contact_strains_percent": [2.3, -3.5], "area_angstrom2": 98.1, "formula": "Al24As53Ge73In28W36", "electron_barrier_eV": 0.47, "hole_barrier_eV": 0.89, "interface_energy_J_per_m2": 1.06, "k_mesh": [4, 4, 1], "largest_force_eV_per_angstrom": 0.091, "relaxation_settled": true, "thickest_mixed_layer_angstrom": 0.2, "contact_atoms": 109, "contact_atoms_over_3.6_angstrom_from_the_semiconductors": 86, "structure_from_the_learned_potential": {"lattice_angstrom": [[8.311, 5.901, 0.0], [-8.311, 5.901, 0.0], [-1.232, -4.64, 45.132]], "species": ["Ge", "Ge", "Ge", "Ge", "Ge", "Ge", "Ge", "Ge", "Ge", "W", "W", "W", "W", "W", "W", "W", "W", "W", "Ge", "Ge", "Ge", "Ge", "Ge", "Ge", "Ge", "Ge", "As", "Ge", "As", "As", "As", "In", "In", "In", "In", "As", "Al", "As", "Al", "Al", "As", "As", "Al", "As", "As", "As", "As", "As", "In", "In", "In", "In", "Al", "Al", "Al", "Al", "As", "As", "As", "As", "As", "As", "As", "As", "In", "In", "In", "In", "Al", "As", "Al", "As", "Al", "As", "Al", "As", "As", "As", "As", "As", "In", "In", "In", "In", "Al", "As", "Al", "As", "Al", "As", "Al", "As", "As", "As", "As", "As", "In", "In", "In", "In", "Al", "As", "Al", "As", "Al", "As", "Al", "As", "As", "As", "As", "As", "In", "In", "In", "In", "Al", "As", "Al", "Al", "As", "Al", "As", "As", "As", "In", "In", "As", "As", "In", "As", "In", "Ge", "Ge", "Ge", "Ge", "Ge", "Ge", "Ge", "Ge", "Ge", "Ge", "W", "W", "W", "W", "W", "W", "W", "W", "W", "Ge", "Ge", "Ge", "Ge", "Ge", "Ge", "Ge", "Ge", "Ge", "Ge", "Ge", "Ge", "Ge", "Ge", "Ge", "Ge", "Ge", "Ge", "W", "W", "W", "W", "W", "W", "W", "W", "W", "Ge", "Ge", "Ge", "Ge", "Ge", "Ge", "Ge", "Ge", "Ge", "Ge", "Ge", "Ge", "Ge", "Ge", "Ge", "Ge", "Ge", "Ge", "W", "W", "W", "W", "W", "W", "W", "W", "W", "Ge", "Ge", "Ge", "Ge", "Ge", "Ge", "Ge", "Ge", "Ge"], "cartesian_positions_angstrom": [[-0.135, 4.877, -18.832], [-1.994, 2.191, -18.803], [-4.743, 4.179, -18.788], [4.495, 5.532, -18.792], [1.732, 7.494, -18.792], [-1.036, 9.445, -18.714], [-2.873, 6.802, -18.675], [2.604, 2.943, -18.594], [-7.532, 6.17, -18.589], [0.236, 2.643, -17.586], [-3.365, 9.154, -17.558], [2.176, 5.304, -17.546], [-2.406, 4.456, -17.545], [-5.176, 6.465, -17.529], [-0.525, 7.104, -17.517], [4.034, 7.812, -17.492], [1.274, 9.727, -17.481], [6.742, 5.841, -17.446], [-4.69, 4.304, -16.091], [0.087, 4.796, -16.068], [4.403, 5.405, -16.07], [-1.957, 2.169, -16.058], [1.748, 7.534, -15.99], [-1.282, 9.058, -15.982], [-2.263, 6.208, -15.705], [1.445, 1.555, -15.639], [-4.223, 7.798, -15.576], [0.27, 11.198, -15.536], [-4.288, 4.3, -13.559], [4.168, 4.807, -13.542], [-0.049, 4.579, -13.541], [-2.075, 2.871, -13.512], [2.144, 3.077, -13.51], [2.012, 8.497, -13.474], [-2.072, 9.102, -13.355], [0.185, 10.392, -13.187], [-4.219, 5.85, -11.563], [-2.134, 7.211, -11.533], [-0.04, 5.897, -11.448], [4.199, 5.941, -11.374], [-6.167, 7.337, -11.444], [6.285, 7.253, -11.394], [0.095, 11.896, -11.303], [2.061, 7.145, -11.287], [-4.16, 4.574, -9.409], [-0.012, 4.549, -9.364], [4.204, 4.548, -9.335], [-0.007, 10.449, -9.31], [-2.074, 8.798, -9.396], [-2.091, 2.971, -9.335], [2.106, 2.988, -9.332], [2.077, 8.876, -9.315], [-4.158, 5.895, -7.288], [0.003, 5.896, -7.273], [4.169, 5.9, -7.26], [-0.004, 11.806, -7.25], [-2.074, 7.238, -7.285], [-6.232, 7.249, -7.281], [6.232, 7.254, -7.271], [2.087, 7.238, -7.267], [-4.156, 4.554, -5.194], [0.0, 10.455, -5.194], [0.0, 4.554, -5.194], [4.156, 4.554, -5.194], [2.078, 8.852, -5.194], [-2.078, 8.852, -5.194], [-2.078, 2.951, -5.194], [2.078, 2.951, -5.194], [-4.156, 5.901, -3.117], [2.078, 7.249, -3.117], [8.311, 5.901, -3.117], [-2.078, 7.249, -3.117], [0.0, 5.901, -3.117], [6.233, 7.249, -3.117], [4.156, 5.901, -3.117], [-6.233, 7.249, -3.117], [-4.156, 4.554, -1.039], [0.0, 10.455, -1.039], [0.0, 4.554, -1.039], [4.156, 4.554, -1.039], [2.078, 8.852, -1.039], [-2.078, 8.852, -1.039], [-2.078, 2.951, -1.039], [2.078, 2.951, -1.039], [-4.156, 5.901, 1.039], [2.078, 7.249, 1.039], [8.311, 5.901, 1.039], [-2.078, 7.249, 1.039], [0.0, 5.901, 1.039], [6.233, 7.249, 1.039], [4.156, 5.901, 1.039], [-6.233, 7.249, 1.039], [-4.156, 4.554, 3.117], [0.0, 10.455, 3.117], [0.0, 4.554, 3.117], [4.156, 4.554, 3.117], [2.078, 8.852, 3.117], [-2.078, 8.852, 3.117], [-2.078, 2.951, 3.117], [2.078, 2.951, 3.117], [-4.156, 5.901, 5.194], [2.078, 7.249, 5.194], [8.311, 5.901, 5.194], [-2.078, 7.249, 5.194], [0.0, 5.901, 5.194], [6.233, 7.249, 5.194], [4.156, 5.901, 5.194], [-6.233, 7.249, 5.194], [-0.0, 10.424, 7.226], [4.152, 4.537, 7.28], [0.021, 4.555, 7.284], [-4.192, 4.576, 7.303], [-2.087, 3.027, 7.199], [2.079, 8.845, 7.262], [-2.099, 8.827, 7.302], [2.083, 2.908, 7.322], [-0.015, 11.777, 9.266], [6.272, 7.287, 9.219], [4.212, 5.952, 9.306], [-0.028, 5.918, 9.355], [2.071, 7.196, 9.302], [-4.219, 5.834, 9.452], [-2.156, 7.177, 9.377], [-6.243, 7.267, 9.502], [-0.123, 10.226, 11.19], [-1.921, 2.888, 11.341], [2.205, 3.239, 11.398], [4.355, 4.817, 11.473], [0.022, 4.672, 11.479], [2.039, 8.675, 11.441], [-4.17, 4.343, 11.483], [-2.283, 8.65, 11.541], [7.539, 6.296, 12.62], [-2.707, 7.176, 13.928], [4.545, 5.696, 13.968], [1.887, 7.737, 13.961], [-7.126, 6.576, 13.988], [-4.498, 4.535, 14.006], [0.03, 5.142, 14.013], [2.758, 3.137, 14.021], [-1.829, 2.574, 14.058], [-0.869, 9.68, 14.107], [6.925, 6.113, 15.363], [4.185, 8.09, 15.427], [2.309, 5.468, 15.454], [1.441, 10.046, 15.463], [-5.019, 6.781, 15.464], [-2.273, 4.853, 15.469], [-0.414, 7.422, 15.469], [-3.23, 9.399, 15.477], [0.461, 2.865, 15.496], [-7.384, 6.441, 16.666], [4.644, 5.806, 16.692], [1.885, 7.762, 16.698], [-2.728, 7.114, 16.706], [-1.833, 2.515, 16.711], [-4.581, 4.477, 16.717], [-0.892, 9.732, 16.721], [2.79, 3.174, 16.722], [0.026, 5.153, 16.742], [0.484, 2.837, 18.145], [2.337, 5.472, 18.14], [4.18, 8.089, 18.134], [-5.055, 6.779, 18.142], [-3.21, 9.406, 18.138], [6.951, 6.128, 18.138], [-2.284, 4.819, 18.144], [-0.427, 7.441, 18.15], [1.419, 10.063, 18.136], [-7.365, 6.452, 19.488], [2.792, 3.177, 19.497], [4.641, 5.802, 19.483], [-4.591, 4.488, 19.491], [-2.743, 7.113, 19.497], [-0.897, 9.737, 19.487], [-1.828, 2.521, 19.492], [0.024, 5.146, 19.496], [1.873, 7.769, 19.498], [0.485, 2.847, 20.818], [2.332, 5.47, 20.819], [4.179, 8.092, 20.823], [-5.051, 6.78, 20.818], [-3.206, 9.403, 20.815], [6.951, 6.125, 20.814], [-2.284, 4.814, 20.824], [-0.435, 7.435, 20.83], [1.412, 10.058, 20.825], [-7.36, 6.458, 22.248], [2.796, 3.175, 22.248], [4.642, 5.793, 22.246], [-4.589, 4.487, 22.256], [-2.746, 7.11, 22.256], [-0.899, 9.734, 22.252], [-1.824, 2.516, 22.251], [0.023, 5.138, 22.258], [1.874, 7.762, 22.259], [1.408, 10.062, 23.57], [-5.051, 6.782, 23.572], [-3.212, 9.399, 23.561], [4.181, 8.091, 23.578], [-2.285, 4.816, 23.577], [-0.439, 7.433, 23.579], [6.949, 6.13, 23.559], [0.483, 2.854, 23.564], [2.329, 5.472, 23.571], [-7.358, 6.433, 24.923], [2.792, 3.173, 24.918], [4.639, 5.807, 24.917], [-4.612, 4.452, 24.934], [-2.718, 7.089, 24.945], [-0.871, 9.697, 24.926], [-1.835, 2.534, 24.926], [0.017, 5.173, 24.946], [1.863, 7.798, 24.947]]}, "structure_relaxed_in_r2scan": {"lattice_angstrom": [[8.311, 5.901, 0.0], [-8.311, 5.901, 0.0], [-1.307, -4.717, 45.182]], "species": ["Ge", "Ge", "Ge", "Ge", "Ge", "Ge", "Ge", "Ge", "Ge", "W", "W", "W", "W", "W", "W", "W", "W", "W", "Ge", "Ge", "Ge", "Ge", "Ge", "Ge", "Ge", "Ge", "As", "Ge", "As", "As", "As", "In", "In", "In", "In", "As", "Al", "As", "Al", "Al", "As", "As", "Al", "As", "As", "As", "As", "As", "In", "In", "In", "In", "Al", "Al", "Al", "Al", "As", "As", "As", "As", "As", "As", "As", "As", "In", "In", "In", "In", "Al", "As", "Al", "As", "Al", "As", "Al", "As", "As", "As", "As", "As", "In", "In", "In", "In", "Al", "As", "Al", "As", "Al", "As", "Al", "As", "As", "As", "As", "As", "In", "In", "In", "In", "Al", "As", "Al", "As", "Al", "As", "Al", "As", "As", "As", "As", "As", "In", "In", "In", "In", "Al", "As", "Al", "Al", "As", "Al", "As", "As", "As", "In", "In", "As", "As", "In", "As", "In", "Ge", "Ge", "Ge", "Ge", "Ge", "Ge", "Ge", "Ge", "Ge", "Ge", "W", "W", "W", "W", "W", "W", "W", "W", "W", "Ge", "Ge", "Ge", "Ge", "Ge", "Ge", "Ge", "Ge", "Ge", "Ge", "Ge", "Ge", "Ge", "Ge", "Ge", "Ge", "Ge", "Ge", "W", "W", "W", "W", "W", "W", "W", "W", "W", "Ge", "Ge", "Ge", "Ge", "Ge", "Ge", "Ge", "Ge", "Ge", "Ge", "Ge", "Ge", "Ge", "Ge", "Ge", "Ge", "Ge", "Ge", "W", "W", "W", "W", "W", "W", "W", "W", "W", "Ge", "Ge", "Ge", "Ge", "Ge", "Ge", "Ge", "Ge", "Ge"], "cartesian_positions_angstrom": [[-0.06, 4.872, -18.82], [-1.92, 2.219, -18.825], [-4.664, 4.21, -18.816], [4.546, 5.54, -18.812], [1.783, 7.533, -18.821], [-0.983, 9.452, -18.575], [-2.84, 6.802, -18.621], [2.666, 2.961, -18.637], [-7.493, 6.18, -18.623], [0.301, 2.628, -17.602], [-3.347, 9.15, -17.512], [2.275, 5.373, -17.559], [-2.37, 4.435, -17.516], [-5.165, 6.493, -17.536], [-0.45, 7.086, -17.501], [4.089, 7.825, -17.496], [1.434, 9.757, -17.521], [6.739, 5.907, -17.482], [-4.626, 4.367, -16.083], [0.299, 4.727, -16.091], [4.447, 5.36, -16.052], [-1.812, 2.167, -16.044], [1.725, 7.606, -16.009], [-1.61, 8.384, -15.685], [-1.966, 5.853, -15.374], [1.384, 1.461, -15.638], [-4.255, 7.712, -15.549], [0.194, 11.115, -15.579], [-4.332, 4.259, -13.547], [4.126, 4.825, -13.548], [-0.156, 4.644, -13.58], [-2.111, 2.829, -13.535], [2.14, 3.054, -13.617], [1.952, 8.467, -13.51], [-2.142, 9.117, -13.231], [0.118, 10.37, -13.234], [-4.254, 5.851, -11.566], [-2.174, 7.209, -11.456], [-0.066, 5.93, -11.428], [4.171, 5.955, -11.375], [-6.194, 7.366, -11.475], [6.268, 7.248, -11.398], [0.083, 11.9, -11.354], [2.034, 7.165, -11.288], [-4.184, 4.571, -9.411], [-0.025, 4.546, -9.367], [4.176, 4.56, -9.332], [-0.025, 10.463, -9.333], [-2.096, 8.82, -9.358], [-2.107, 2.972, -9.348], [2.092, 2.984, -9.35], [2.053, 8.884, -9.316], [-4.17, 5.897, -7.297], [-0.005, 5.897, -7.281], [4.157, 5.911, -7.262], [-0.014, 11.81, -7.264], [-2.084, 7.24, -7.268], [-6.244, 7.259, -7.284], [6.224, 7.265, -7.273], [2.072, 7.249, -7.264], [-4.156, 4.554, -5.194], [0.0, 10.455, -5.194], [0.0, 4.554, -5.194], [4.156, 4.554, -5.194], [2.078, 8.852, -5.194], [-2.078, 8.852, -5.194], [-2.078, 2.951, -5.194], [2.078, 2.951, -5.194], [-4.156, 5.901, -3.117], [2.078, 7.249, -3.117], [8.311, 5.901, -3.117], [-2.078, 7.249, -3.117], [0.0, 5.901, -3.117], [6.233, 7.249, -3.117], [4.156, 5.901, -3.117], [-6.233, 7.249, -3.117], [-4.156, 4.554, -1.039], [0.0, 10.455, -1.039], [0.0, 4.554, -1.039], [4.156, 4.554, -1.039], [2.078, 8.852, -1.039], [-2.078, 8.852, -1.039], [-2.078, 2.951, -1.039], [2.078, 2.951, -1.039], [-4.156, 5.901, 1.039], [2.078, 7.249, 1.039], [8.311, 5.901, 1.039], [-2.078, 7.249, 1.039], [0.0, 5.901, 1.039], [6.233, 7.249, 1.039], [4.156, 5.901, 1.039], [-6.233, 7.249, 1.039], [-4.156, 4.554, 3.117], [0.0, 10.455, 3.117], [0.0, 4.554, 3.117], [4.156, 4.554, 3.117], [2.078, 8.852, 3.117], [-2.078, 8.852, 3.117], [-2.078, 2.951, 3.117], [2.078, 2.951, 3.117], [-4.156, 5.901, 5.194], [2.078, 7.249, 5.194], [8.311, 5.901, 5.194], [-2.078, 7.249, 5.194], [0.0, 5.901, 5.194], [6.233, 7.249, 5.194], [4.156, 5.901, 5.194], [-6.233, 7.249, 5.194], [0.005, 10.496, 7.278], [4.201, 4.58, 7.273], [0.013, 4.581, 7.286], [-4.154, 4.593, 7.31], [-2.064, 3.0, 7.245], [2.082, 8.91, 7.228], [-2.064, 8.853, 7.267], [2.112, 2.999, 7.254], [0.088, 11.96, 9.292], [6.308, 7.354, 9.347], [4.238, 6.029, 9.285], [0.002, 5.968, 9.355], [2.097, 7.229, 9.221], [-4.204, 5.909, 9.436], [-2.119, 7.234, 9.345], [-6.158, 7.405, 9.409], [0.137, 10.377, 11.128], [-2.004, 3.019, 11.45], [2.16, 3.213, 11.432], [4.249, 4.906, 11.446], [0.016, 4.717, 11.484], [2.051, 8.566, 11.429], [-4.237, 4.419, 11.482], [-2.112, 9.102, 11.148], [8.398, 5.142, 13.48], [-3.136, 6.396, 13.69], [4.634, 5.646, 13.957], [1.78, 7.751, 13.938], [-6.907, 7.243, 13.553], [-4.713, 4.382, 14.022], [-0.058, 5.069, 14.001], [2.948, 3.222, 14.051], [-1.721, 2.351, 13.96], [-1.734, 8.416, 13.608], [6.844, 6.076, 15.392], [4.148, 7.998, 15.421], [2.319, 5.444, 15.408], [1.451, 9.947, 15.441], [-5.077, 6.705, 15.438], [-2.297, 4.657, 15.449], [-0.379, 7.293, 15.445], [-3.261, 9.363, 15.49], [0.437, 2.837, 15.463], [-7.41, 6.378, 16.536], [4.609, 5.732, 16.722], [1.861, 7.71, 16.713], [-2.756, 7.02, 16.587], [-1.84, 2.409, 16.713], [-4.615, 4.405, 16.732], [-0.9, 9.65, 16.529], [2.763, 3.106, 16.728], [-0.002, 5.07, 16.742], [0.461, 2.748, 18.155], [2.307, 5.398, 18.157], [4.16, 8.024, 18.162], [-5.079, 6.711, 18.136], [-3.194, 9.316, 18.145], [6.954, 6.019, 18.126], [-2.305, 4.76, 18.154], [-0.471, 7.394, 18.144], [1.36, 10.013, 18.136], [-7.384, 6.382, 19.485], [2.769, 3.11, 19.504], [4.618, 5.735, 19.495], [-4.605, 4.412, 19.507], [-2.766, 7.036, 19.492], [-0.911, 9.662, 19.495], [-1.856, 2.446, 19.512], [0.006, 5.072, 19.511], [1.855, 7.695, 19.514], [0.463, 2.782, 20.829], [2.312, 5.41, 20.839], [4.158, 8.026, 20.85], [-5.073, 6.711, 20.82], [-3.229, 9.336, 20.821], [6.93, 6.06, 20.819], [-2.305, 4.742, 20.84], [-0.454, 7.368, 20.834], [1.396, 9.99, 20.831], [-7.381, 6.395, 22.263], [2.775, 3.104, 22.258], [4.624, 5.722, 22.271], [-4.611, 4.426, 22.291], [-2.762, 7.045, 22.274], [-0.918, 9.669, 22.269], [-1.841, 2.453, 22.286], [0.003, 5.075, 22.285], [1.85, 7.701, 22.293], [1.389, 10.011, 23.605], [-5.065, 6.713, 23.597], [-3.242, 9.329, 23.586], [4.164, 8.022, 23.624], [-2.307, 4.746, 23.623], [-0.459, 7.372, 23.603], [6.927, 6.068, 23.58], [0.482, 2.782, 23.593], [2.314, 5.407, 23.608], [-7.384, 6.376, 24.943], [2.778, 3.112, 24.934], [4.631, 5.758, 24.945], [-4.607, 4.389, 24.989], [-2.735, 7.004, 24.973], [-0.893, 9.638, 24.944], [-1.867, 2.486, 24.977], [-0.026, 5.121, 24.976], [1.844, 7.735, 24.978]]}}, {"contact_face": "(110)", "contact_strains_percent": [2.0, 0.1], "area_angstrom2": 98.1, "formula": "Al24As50Ge62In28W30", "electron_barrier_eV": 0.44, "hole_barrier_eV": 0.92, "interface_energy_J_per_m2": 1.42, "k_mesh": [4, 2, 1], "largest_force_eV_per_angstrom": 0.072, "relaxation_settled": true, "thickest_mixed_layer_angstrom": 0.0, "contact_atoms": 92, "contact_atoms_over_3.6_angstrom_from_the_semiconductors": 60, "structure_from_the_learned_potential": {"lattice_angstrom": [[-8.311, 0.0, 0.0], [-4.156, -11.803, 0.0], [2.052, 3.547, 41.47]], "species": ["Ge", "Ge", "Ge", "Ge", "Ge", "Ge", "Ge", "Ge", "Ge", "W", "Ge", "W", "W", "W", "W", "Ge", "W", "Ge", "W", "W", "Ge", "W", "Ge", "W", "Ge", "Ge", "Ge", "Ge", "Ge", "Ge", "Ge", "As", "As", "As", "In", "In", "In", "In", "Al", "As", "Al", "As", "Al", "Al", "As", "As", "As", "As", "As", "As", "In", "In", "In", "In", "Al", "Al", "Al", "Al", "As", "As", "As", "As", "As", "As", "As", "As", "In", "In", "In", "In", "Al", "As", "Al", "As", "Al", "As", "Al", "As", "As", "As", "As", "As", "In", "In", "In", "In", "Al", "As", "Al", "As", "Al", "As", "Al", "As", "As", "As", "As", "As", "In", "In", "In", "In", "Al", "As", "Al", "As", "Al", "As", "Al", "As", "As", "As", "As", "As", "In", "In", "In", "In", "Al", "Al", "Al", "As", "As", "Al", "As", "As", "In", "In", "As", "In", "In", "As", "As", "Ge", "Ge", "Ge", "Ge", "Ge", "Ge", "W", "Ge", "Ge", "W", "W", "Ge", "W", "Ge", "W", "Ge", "W", "W", "W", "W", "W", "Ge", "Ge", "Ge", "Ge", "Ge", "Ge", "Ge", "Ge", "Ge", "Ge", "Ge", "Ge", "Ge", "Ge", "Ge", "Ge", "Ge", "Ge", "Ge", "Ge", "W", "W", "W", "W", "W", "Ge", "Ge", "Ge", "Ge", "Ge", "Ge", "Ge", "Ge", "Ge", "Ge", "W", "W", "W", "W", "W"], "cartesian_positions_angstrom": [[-7.208, -3.669, -18.285], [-8.6, -1.24, -18.283], [-4.428, -8.332, -18.262], [-11.364, -10.756, -18.257], [-3.058, -5.982, -18.24], [-7.244, -8.402, -18.245], [-4.406, -3.63, -18.232], [-3.093, -1.294, -18.228], [-8.577, -5.961, -18.242], [-5.827, -1.261, -18.329], [-8.6, -10.721, -18.179], [-1.652, -3.646, -18.308], [-5.837, -5.978, -18.305], [-5.824, -10.712, -18.272], [-9.996, -8.358, -18.265], [-6.442, -2.408, -16.104], [-3.778, -7.142, -16.028], [-0.955, -2.519, -16.031], [-3.726, -2.463, -15.992], [-7.936, -0.161, -15.994], [-6.438, -7.167, -15.999], [-7.928, -9.51, -15.955], [-10.719, -9.544, -15.943], [-7.868, -4.817, -15.938], [-9.379, -7.154, -15.953], [-5.114, -9.643, -15.913], [-2.41, -0.067, -15.893], [-5.105, -4.834, -15.796], [-2.334, -4.773, -15.751], [-5.203, -0.028, -15.47], [-7.904, -6.496, -13.808], [-4.708, -1.578, -13.486], [-8.364, -1.0, -13.502], [-3.967, -7.458, -13.456], [-7.022, -3.304, -13.477], [-6.32, -8.872, -13.45], [-2.221, -2.583, -13.412], [-9.864, -8.681, -13.402], [-4.099, -5.938, -11.52], [-2.073, -4.492, -11.55], [-4.155, -0.106, -11.442], [-10.272, -10.437, -11.444], [-8.273, 0.149, -11.388], [-8.327, -5.866, -11.321], [-6.292, -10.477, -11.38], [-6.211, -4.631, -11.37], [-4.147, -7.246, -9.391], [-8.29, -1.325, -9.384], [-4.131, -1.384, -9.339], [-8.355, -7.256, -9.313], [-2.046, -2.962, -9.379], [-6.254, -8.823, -9.338], [-6.224, -2.946, -9.34], [-10.402, -8.877, -9.331], [-4.152, -5.913, -7.285], [-8.313, -0.013, -7.273], [-4.145, -0.003, -7.268], [-8.314, -5.886, -7.248], [-2.077, -4.55, -7.289], [-6.228, -10.45, -7.28], [-6.229, -4.56, -7.273], [-10.39, -10.474, -7.266], [-8.311, -7.249, -5.194], [-4.156, -7.249, -5.194], [-4.156, -1.348, -5.194], [-8.311, -1.348, -5.194], [-10.389, -8.852, -5.194], [-6.233, -8.852, -5.194], [-6.233, -2.951, -5.194], [-2.078, -2.951, -5.194], [-8.311, -5.901, -3.117], [-10.389, -10.455, -3.117], [-4.156, -5.901, -3.117], [-6.233, -10.455, -3.117], [-4.156, 0.0, -3.117], [-6.233, -4.554, -3.117], [0.0, 0.0, -3.117], [-2.078, -4.554, -3.117], [-8.311, -7.249, -1.039], [-4.156, -7.249, -1.039], [-4.156, -1.348, -1.039], [-8.311, -1.348, -1.039], [-10.389, -8.852, -1.039], [-6.233, -8.852, -1.039], [-6.233, -2.951, -1.039], [-2.078, -2.951, -1.039], [-8.311, -5.901, 1.039], [-10.389, -10.455, 1.039], [-4.156, -5.901, 1.039], [-6.233, -10.455, 1.039], [-4.156, 0.0, 1.039], [-6.233, -4.554, 1.039], [0.0, 0.0, 1.039], [-2.078, -4.554, 1.039], [-8.311, -7.249, 3.117], [-4.156, -7.249, 3.117], [-4.156, -1.348, 3.117], [-8.311, -1.348, 3.117], [-10.389, -8.852, 3.117], [-6.233, -8.852, 3.117], [-6.233, -2.951, 3.117], [-2.078, -2.951, 3.117], [-8.311, -5.901, 5.194], [-10.389, -10.455, 5.194], [-4.156, -5.901, 5.194], [-6.233, -10.455, 5.194], [-4.156, 0.0, 5.194], [-6.233, -4.554, 5.194], [0.0, 0.0, 5.194], [-2.078, -4.554, 5.194], [-8.358, -7.259, 7.254], [-4.138, -1.382, 7.26], [-8.301, -1.324, 7.3], [-4.159, -7.237, 7.304], [-6.258, -8.828, 7.254], [-6.231, -2.942, 7.263], [-10.416, -8.868, 7.264], [-2.057, -2.965, 7.286], [-8.33, -5.852, 9.249], [-8.293, 0.148, 9.304], [-4.17, -0.102, 9.36], [-6.216, -4.617, 9.303], [-6.309, -10.472, 9.305], [-4.109, -5.938, 9.438], [-10.291, -10.44, 9.366], [-2.085, -4.485, 9.466], [-2.245, -2.576, 11.329], [-9.869, -8.682, 11.318], [-3.971, -7.454, 11.382], [-6.331, -8.858, 11.369], [-7.051, -3.294, 11.404], [-8.39, -0.989, 11.424], [-4.733, -1.564, 11.408], [-7.925, -6.484, 11.729], [-5.23, -0.008, 13.383], [-2.361, -4.762, 13.666], [-5.13, -4.822, 13.721], [-2.432, -0.056, 13.811], [-5.141, -9.632, 13.838], [-7.891, -4.806, 13.864], [-10.748, -9.522, 13.864], [-9.401, -7.142, 13.877], [-7.95, -9.498, 13.875], [-7.96, -0.148, 13.913], [-6.458, -7.153, 13.921], [-3.746, -2.454, 13.913], [-0.981, -2.513, 13.958], [-3.798, -7.125, 13.951], [-6.464, -2.395, 14.023], [-10.02, -8.346, 16.192], [-5.848, -10.7, 16.198], [-5.863, -5.969, 16.232], [-1.676, -3.636, 16.238], [-5.851, -1.252, 16.251], [-8.623, -10.709, 16.096], [-3.118, -1.285, 16.149], [-8.602, -5.95, 16.165], [-4.43, -3.622, 16.153], [-7.268, -8.39, 16.167], [-3.084, -5.972, 16.166], [-11.389, -10.745, 16.175], [-4.453, -8.32, 16.186], [-8.624, -1.229, 16.201], [-7.233, -3.661, 16.208], [-10.677, -9.494, 18.515], [-6.525, -7.133, 18.52], [-2.368, -4.779, 18.542], [-6.516, -2.408, 18.521], [-2.372, -0.053, 18.518], [-9.33, -7.189, 18.52], [-5.172, -4.831, 18.542], [-1.019, -2.473, 18.532], [-5.165, -0.1, 18.533], [-5.175, -9.556, 18.522], [-7.93, -4.804, 18.544], [-3.765, -2.444, 18.528], [-7.938, -0.075, 18.532], [-7.933, -9.526, 18.512], [-3.776, -7.16, 18.528], [-8.594, -10.668, 20.866], [-4.452, -8.318, 20.867], [-8.6, -5.958, 20.876], [-4.446, -3.593, 20.872], [-8.602, -1.238, 20.858], [-7.245, -8.366, 20.848], [-3.099, -6.018, 20.876], [-7.251, -3.652, 20.874], [-3.092, -1.289, 20.859], [-11.409, -10.733, 20.861], [-5.855, -5.991, 20.884], [-1.695, -3.622, 20.876], [-5.853, -1.263, 20.853], [-5.847, -10.705, 20.867], [-10.016, -8.339, 20.855]]}, "structure_relaxed_in_r2scan": {"lattice_angstrom": [[-8.311, 0.0, 0.0], [-4.156, -11.803, 0.0], [2.06, 3.53, 41.482]], "species": ["Ge", "Ge", "Ge", "Ge", "Ge", "Ge", "Ge", "Ge", "Ge", "W", "Ge", "W", "W", "W", "W", "Ge", "W", "Ge", "W", "W", "Ge", "W", "Ge", "W", "Ge", "Ge", "Ge", "Ge", "Ge", "Ge", "Ge", "As", "As", "As", "In", "In", "In", "In", "Al", "As", "Al", "As", "Al", "Al", "As", "As", "As", "As", "As", "As", "In", "In", "In", "In", "Al", "Al", "Al", "Al", "As", "As", "As", "As", "As", "As", "As", "As", "In", "In", "In", "In", "Al", "As", "Al", "As", "Al", "As", "Al", "As", "As", "As", "As", "As", "In", "In", "In", "In", "Al", "As", "Al", "As", "Al", "As", "Al", "As", "As", "As", "As", "As", "In", "In", "In", "In", "Al", "As", "Al", "As", "Al", "As", "Al", "As", "As", "As", "As", "As", "In", "In", "In", "In", "Al", "Al", "Al", "As", "As", "Al", "As", "As", "In", "In", "As", "In", "In", "As", "As", "Ge", "Ge", "Ge", "Ge", "Ge", "Ge", "W", "Ge", "Ge", "W", "W", "Ge", "W", "Ge", "W", "Ge", "W", "W", "W", "W", "W", "Ge", "Ge", "Ge", "Ge", "Ge", "Ge", "Ge", "Ge", "Ge", "Ge", "Ge", "Ge", "Ge", "Ge", "Ge", "Ge", "Ge", "Ge", "Ge", "Ge", "W", "W", "W", "W", "W", "Ge", "Ge", "Ge", "Ge", "Ge", "Ge", "Ge", "Ge", "Ge", "Ge", "W", "W", "W", "W", "W"], "cartesian_positions_angstrom": [[-7.216, -3.613, -18.271], [-8.61, -1.197, -18.274], [-4.461, -8.294, -18.266], [-11.363, -10.714, -18.272], [-3.074, -5.939, -18.258], [-7.263, -8.36, -18.218], [-4.428, -3.579, -18.237], [-3.091, -1.236, -18.221], [-8.589, -5.928, -18.213], [-5.842, -1.225, -18.375], [-8.603, -10.686, -18.183], [-1.662, -3.619, -18.306], [-5.872, -5.93, -18.28], [-5.83, -10.676, -18.274], [-10.001, -8.319, -18.277], [-6.41, -2.303, -16.085], [-3.786, -7.12, -16.078], [-0.938, -2.453, -16.002], [-3.704, -2.404, -16.01], [-7.925, -0.112, -16.005], [-6.43, -7.149, -15.919], [-7.961, -9.472, -15.923], [-10.762, -9.499, -15.975], [-7.874, -4.751, -15.909], [-9.432, -7.119, -15.908], [-5.096, -9.621, -15.911], [-2.392, -0.035, -15.865], [-5.121, -4.793, -15.825], [-2.372, -4.713, -15.831], [-5.199, 0.057, -15.379], [-7.99, -6.235, -13.856], [-4.716, -1.621, -13.497], [-8.397, -1.015, -13.524], [-3.984, -7.505, -13.48], [-7.007, -3.29, -13.471], [-6.338, -9.042, -13.495], [-2.229, -2.628, -13.453], [-9.867, -8.81, -13.46], [-4.105, -5.976, -11.548], [-2.068, -4.52, -11.563], [-4.142, -0.164, -11.447], [-10.26, -10.488, -11.43], [-8.262, 0.098, -11.389], [-8.278, -5.837, -11.289], [-6.283, -10.528, -11.362], [-6.179, -4.601, -11.343], [-4.135, -7.259, -9.398], [-8.293, -1.346, -9.361], [-4.117, -1.407, -9.322], [-8.347, -7.281, -9.32], [-2.04, -2.992, -9.39], [-6.238, -8.838, -9.357], [-6.218, -2.943, -9.309], [-10.4, -8.902, -9.354], [-4.146, -5.924, -7.296], [-8.31, -0.01, -7.275], [-4.137, -0.004, -7.276], [-8.31, -5.896, -7.261], [-2.073, -4.557, -7.284], [-6.224, -10.444, -7.276], [-6.225, -4.57, -7.26], [-10.383, -10.472, -7.262], [-8.311, -7.249, -5.194], [-4.156, -7.249, -5.194], [-4.156, -1.348, -5.194], [-8.311, -1.348, -5.194], [-10.389, -8.852, -5.194], [-6.233, -8.852, -5.194], [-6.233, -2.951, -5.194], [-2.078, -2.951, -5.194], [-8.311, -5.901, -3.117], [-10.389, -10.455, -3.117], [-4.156, -5.901, -3.117], [-6.233, -10.455, -3.117], [-4.156, 0.0, -3.117], [-6.233, -4.554, -3.117], [0.0, 0.0, -3.117], [-2.078, -4.554, -3.117], [-8.311, -7.249, -1.039], [-4.156, -7.249, -1.039], [-4.156, -1.348, -1.039], [-8.311, -1.348, -1.039], [-10.389, -8.852, -1.039], [-6.233, -8.852, -1.039], [-6.233, -2.951, -1.039], [-2.078, -2.951, -1.039], [-8.311, -5.901, 1.039], [-10.389, -10.455, 1.039], [-4.156, -5.901, 1.039], [-6.233, -10.455, 1.039], [-4.156, 0.0, 1.039], [-6.233, -4.554, 1.039], [0.0, 0.0, 1.039], [-2.078, -4.554, 1.039], [-8.311, -7.249, 3.117], [-4.156, -7.249, 3.117], [-4.156, -1.348, 3.117], [-8.311, -1.348, 3.117], [-10.389, -8.852, 3.117], [-6.233, -8.852, 3.117], [-6.233, -2.951, 3.117], [-2.078, -2.951, 3.117], [-8.311, -5.901, 5.194], [-10.389, -10.455, 5.194], [-4.156, -5.901, 5.194], [-6.233, -10.455, 5.194], [-4.156, 0.0, 5.194], [-6.233, -4.554, 5.194], [0.0, 0.0, 5.194], [-2.078, -4.554, 5.194], [-8.352, -7.282, 7.25], [-4.126, -1.4, 7.243], [-8.305, -1.34, 7.282], [-4.15, -7.244, 7.304], [-6.242, -8.84, 7.271], [-6.228, -2.931, 7.247], [-10.417, -8.886, 7.286], [-2.051, -2.99, 7.304], [-8.29, -5.836, 9.215], [-8.277, 0.1, 9.314], [-4.152, -0.159, 9.367], [-6.192, -4.598, 9.273], [-6.294, -10.521, 9.284], [-4.117, -5.974, 9.463], [-10.275, -10.486, 9.352], [-2.081, -4.517, 9.479], [-2.25, -2.628, 11.373], [-9.884, -8.812, 11.382], [-3.994, -7.498, 11.401], [-6.351, -9.025, 11.412], [-7.033, -3.296, 11.4], [-8.418, -1.018, 11.446], [-4.737, -1.618, 11.412], [-8.0, -6.261, 11.781], [-5.214, 0.053, 13.293], [-2.391, -4.718, 13.75], [-5.142, -4.798, 13.752], [-2.411, -0.041, 13.787], [-5.117, -9.627, 13.826], [-7.894, -4.76, 13.832], [-10.781, -9.504, 13.896], [-9.45, -7.119, 13.834], [-7.98, -9.477, 13.84], [-7.943, -0.118, 13.927], [-6.446, -7.15, 13.844], [-3.724, -2.409, 13.931], [-0.957, -2.461, 13.922], [-3.804, -7.123, 14.0], [-6.426, -2.305, 14.004], [-10.015, -8.326, 16.197], [-5.851, -10.68, 16.194], [-5.886, -5.938, 16.206], [-1.685, -3.627, 16.226], [-5.861, -1.237, 16.298], [-8.623, -10.692, 16.098], [-3.11, -1.245, 16.144], [-8.608, -5.934, 16.14], [-4.446, -3.587, 16.161], [-7.281, -8.364, 16.134], [-3.092, -5.947, 16.184], [-11.382, -10.722, 16.19], [-4.479, -8.301, 16.188], [-8.628, -1.208, 16.193], [-7.235, -3.621, 16.192], [-10.684, -9.466, 18.522], [-6.528, -7.103, 18.511], [-2.371, -4.748, 18.542], [-6.524, -2.388, 18.534], [-2.379, -0.028, 18.526], [-9.33, -7.162, 18.523], [-5.176, -4.808, 18.544], [-1.018, -2.452, 18.532], [-5.166, -0.079, 18.554], [-5.182, -9.534, 18.526], [-7.927, -4.768, 18.551], [-3.756, -2.423, 18.54], [-7.952, -0.047, 18.538], [-7.93, -9.502, 18.525], [-3.772, -7.139, 18.53], [-8.602, -10.643, 20.874], [-4.458, -8.294, 20.874], [-8.604, -5.927, 20.875], [-4.451, -3.568, 20.893], [-8.604, -1.21, 20.868], [-7.247, -8.339, 20.84], [-3.105, -5.997, 20.881], [-7.249, -3.624, 20.884], [-3.093, -1.27, 20.868], [-11.409, -10.71, 20.869], [-5.85, -5.965, 20.876], [-1.696, -3.598, 20.879], [-5.852, -1.232, 20.853], [-5.835, -10.681, 20.872], [-10.021, -8.31, 20.855]]}}, {"contact_face": "(110)", "contact_strains_percent": [1.6, 0.5], "area_angstrom2": 98.1, "formula": "Al24As52Ge61In28W28", "electron_barrier_eV": 0.41, "hole_barrier_eV": 0.95, "interface_energy_J_per_m2": 1.47, "rough_electron_barriers_at_the_semiconductors_upper_and_lower_faces_from_the_field_in_its_middle_eV": [0.51, 0.32], "k_mesh": [4, 2, 1], "largest_force_eV_per_angstrom": 0.089, "relaxation_settled": true, "thickest_mixed_layer_angstrom": 0.0, "contact_atoms": 89, "contact_atoms_over_3.6_angstrom_from_the_semiconductors": 60, "structure_from_the_learned_potential": {"lattice_angstrom": [[-8.311, 0.0, 0.0], [-4.156, -11.803, 0.0], [-2.842, 1.224, 41.66]], "species": ["Ge", "Ge", "Ge", "Ge", "Ge", "Ge", "Ge", "Ge", "W", "Ge", "Ge", "W", "W", "W", "W", "Ge", "Ge", "W", "W", "Ge", "W", "Ge", "Ge", "Ge", "Ge", "Ge", "Ge", "Ge", "As", "In", "As", "As", "As", "In", "In", "In", "As", "Al", "Al", "As", "Al", "Al", "As", "As", "As", "As", "As", "As", "In", "In", "In", "In", "Al", "Al", "Al", "Al", "As", "As", "As", "As", "As", "As", "As", "As", "In", "In", "In", "In", "Al", "As", "Al", "As", "Al", "As", "Al", "As", "As", "As", "As", "As", "In", "In", "In", "In", "Al", "As", "Al", "As", "Al", "As", "Al", "As", "As", "As", "As", "As", "In", "In", "In", "In", "Al", "As", "Al", "As", "Al", "As", "Al", "As", "As", "As", "As", "As", "In", "In", "In", "In", "Al", "Al", "Al", "As", "As", "As", "Al", "As", "As", "As", "In", "In", "As", "As", "In", "In", "Ge", "Ge", "Ge", "Ge", "Ge", "Ge", "W", "Ge", "Ge", "Ge", "Ge", "W", "W", "W", "Ge", "W", "W", "W", "W", "W", "Ge", "W", "Ge", "Ge", "Ge", "Ge", "Ge", "Ge", "Ge", "Ge", "Ge", "Ge", "Ge", "Ge", "Ge", "Ge", "Ge", "Ge", "Ge", "Ge", "Ge", "W", "W", "W", "W", "W", "Ge", "Ge", "Ge", "Ge", "Ge", "Ge", "Ge", "Ge", "Ge", "Ge", "W", "W", "W", "W", "W"], "cartesian_positions_angstrom": [[-11.499, -9.426, -18.236], [-3.263, 0.035, -18.298], [-5.93, -9.438, -18.194], [-5.99, -0.0, -18.219], [-10.089, -7.054, -18.288], [-7.4, -7.112, -18.289], [-1.807, -2.421, -18.232], [-7.375, -2.34, -18.25], [-4.604, -2.362, -18.346], [-5.961, -4.693, -18.217], [-3.296, -4.674, -18.147], [-8.74, -4.714, -18.266], [-8.74, -9.437, -18.24], [-0.428, 0.02, -18.257], [-4.562, -7.055, -18.211], [-2.237, -0.864, -16.12], [-4.417, -10.046, -16.012], [-4.598, -0.008, -16.018], [-8.728, -7.093, -16.044], [-6.024, -6.686, -16.077], [-8.632, -2.438, -16.013], [-5.679, -2.529, -16.015], [-1.921, -4.676, -15.905], [-3.095, -6.981, -15.933], [-7.176, -0.354, -15.555], [-7.443, -9.539, -15.828], [-9.993, -9.484, -15.793], [-7.679, -4.76, -15.752], [-4.268, -7.186, -13.61], [-2.071, -2.834, -13.642], [-4.056, -1.034, -13.575], [-8.038, -1.445, -13.42], [-8.478, -7.256, -13.423], [-5.859, -2.95, -13.371], [-6.352, -8.828, -13.422], [-10.527, -8.829, -13.166], [-2.103, -4.466, -11.55], [-4.115, -5.901, -11.466], [-8.364, -5.833, -11.464], [-6.204, -4.615, -11.424], [-4.114, 0.021, -11.382], [-8.345, -0.068, -11.381], [-6.194, -10.459, -11.395], [-10.419, -10.579, -11.3], [-4.106, -7.232, -9.375], [-8.307, -7.218, -9.388], [-4.154, -1.36, -9.344], [-8.333, -1.402, -9.322], [-2.104, -2.979, -9.362], [-6.229, -2.962, -9.348], [-6.206, -8.799, -9.34], [-10.365, -8.85, -9.298], [-8.321, -0.004, -7.264], [-4.147, -5.902, -7.267], [-8.308, -5.907, -7.272], [-4.147, -0.002, -7.263], [-6.232, -10.44, -7.291], [-2.074, -4.562, -7.282], [-6.228, -4.564, -7.279], [-10.387, -10.472, -7.258], [-8.311, -7.249, -5.194], [-4.156, -7.249, -5.194], [-4.156, -1.348, -5.194], [-8.311, -1.348, -5.194], [-10.389, -8.852, -5.194], [-6.233, -8.852, -5.194], [-6.233, -2.951, -5.194], [-2.078, -2.951, -5.194], [-8.311, -5.901, -3.117], [-10.389, -10.455, -3.117], [-4.156, -5.901, -3.117], [-6.233, -10.455, -3.117], [-4.156, 0.0, -3.117], [-6.233, -4.554, -3.117], [0.0, 0.0, -3.117], [-2.078, -4.554, -3.117], [-8.311, -7.249, -1.039], [-4.156, -7.249, -1.039], [-4.156, -1.348, -1.039], [-8.311, -1.348, -1.039], [-10.389, -8.852, -1.039], [-6.233, -8.852, -1.039], [-6.233, -2.951, -1.039], [-2.078, -2.951, -1.039], [-8.311, -5.901, 1.039], [-10.389, -10.455, 1.039], [-4.156, -5.901, 1.039], [-6.233, -10.455, 1.039], [-4.156, 0.0, 1.039], [-6.233, -4.554, 1.039], [0.0, 0.0, 1.039], [-2.078, -4.554, 1.039], [-8.311, -7.249, 3.117], [-4.156, -7.249, 3.117], [-4.156, -1.348, 3.117], [-8.311, -1.348, 3.117], [-10.389, -8.852, 3.117], [-6.233, -8.852, 3.117], [-6.233, -2.951, 3.117], [-2.078, -2.951, 3.117], [-8.311, -5.901, 5.194], [-10.389, -10.455, 5.194], [-4.156, -5.901, 5.194], [-6.233, -10.455, 5.194], [-4.156, 0.0, 5.194], [-6.233, -4.554, 5.194], [0.0, 0.0, 5.194], [-2.078, -4.554, 5.194], [-4.18, -1.376, 7.17], [-8.322, -7.316, 7.244], [-4.193, -7.275, 7.259], [-8.296, -1.322, 7.364], [-10.437, -8.834, 7.237], [-2.076, -2.928, 7.28], [-6.257, -2.967, 7.292], [-6.228, -8.93, 7.329], [-4.289, 0.049, 9.134], [-8.29, -5.938, 9.262], [-4.108, -6.026, 9.366], [-6.185, -4.671, 9.322], [-2.094, -4.56, 9.363], [-10.411, -10.277, 9.42], [-8.19, -0.042, 9.52], [-6.234, -10.596, 9.443], [-4.895, -1.522, 10.889], [-8.276, -6.984, 11.502], [-10.404, -8.638, 11.519], [-6.58, -8.998, 11.524], [-4.398, -7.297, 11.543], [-7.376, -1.391, 11.58], [-3.046, -3.461, 11.57], [-7.208, -4.099, 11.688], [-3.15, -0.215, 12.041], [-4.707, -5.826, 13.734], [-10.238, -10.614, 13.96], [-4.6, -10.567, 13.991], [-1.835, -1.233, 14.015], [-10.326, -5.866, 14.052], [-7.494, -5.875, 14.038], [-4.63, -1.147, 14.094], [-8.84, -3.538, 14.104], [-8.812, -8.236, 14.129], [-6.01, -3.433, 14.146], [-7.428, -10.523, 14.129], [-7.442, -1.11, 14.155], [-3.302, -8.193, 14.137], [-6.056, -8.183, 14.188], [-3.279, -3.54, 14.254], [-11.58, -10.562, 16.423], [-7.425, -3.499, 16.414], [-3.265, -1.123, 16.43], [-3.271, -5.864, 16.476], [-6.076, -5.851, 16.34], [-7.426, -8.202, 16.459], [-6.066, -10.581, 16.363], [-8.786, -5.858, 16.36], [-8.787, -10.57, 16.381], [-10.239, -8.212, 16.4], [-0.48, -1.122, 16.402], [-6.081, -1.118, 16.412], [-4.615, -8.199, 16.413], [-1.914, -3.5, 16.444], [-4.635, -3.519, 16.451], [-8.777, -8.212, 18.756], [-4.624, -10.573, 18.729], [-4.614, -1.13, 18.736], [-8.771, -3.498, 18.756], [-4.63, -5.857, 18.743], [-6.086, -8.214, 18.752], [-10.239, -10.573, 18.745], [-1.928, -1.129, 18.749], [-6.088, -3.497, 18.754], [-10.24, -5.855, 18.733], [-3.269, -8.221, 18.762], [-7.427, -10.571, 18.749], [-7.43, -1.138, 18.747], [-3.273, -3.482, 18.767], [-7.427, -5.85, 18.738], [-8.758, -10.575, 21.096], [-0.467, -1.139, 21.079], [-4.64, -3.494, 21.112], [-8.774, -5.852, 21.066], [-4.613, -8.222, 21.084], [-6.085, -10.576, 21.088], [-6.072, -1.137, 21.055], [-1.924, -3.49, 21.092], [-6.081, -5.848, 21.068], [-10.23, -8.219, 21.095], [-11.59, -10.575, 21.077], [-3.28, -1.131, 21.085], [-7.429, -3.52, 21.077], [-3.269, -5.851, 21.072], [-7.425, -8.19, 21.099]]}, "structure_relaxed_in_r2scan": {"lattice_angstrom": [[-8.311, 0.0, 0.0], [-4.156, -11.803, 0.0], [-2.699, 1.192, 41.674]], "species": ["Ge", "Ge", "Ge", "Ge", "Ge", "Ge", "Ge", "Ge", "W", "Ge", "Ge", "W", "W", "W", "W", "Ge", "Ge", "W", "W", "Ge", "W", "Ge", "Ge", "Ge", "Ge", "Ge", "Ge", "Ge", "As", "In", "As", "As", "As", "In", "In", "In", "As", "Al", "Al", "As", "Al", "Al", "As", "As", "As", "As", "As", "As", "In", "In", "In", "In", "Al", "Al", "Al", "Al", "As", "As", "As", "As", "As", "As", "As", "As", "In", "In", "In", "In", "Al", "As", "Al", "As", "Al", "As", "Al", "As", "As", "As", "As", "As", "In", "In", "In", "In", "Al", "As", "Al", "As", "Al", "As", "Al", "As", "As", "As", "As", "As", "In", "In", "In", "In", "Al", "As", "Al", "As", "Al", "As", "Al", "As", "As", "As", "As", "As", "In", "In", "In", "In", "Al", "Al", "Al", "As", "As", "As", "Al", "As", "As", "As", "In", "In", "As", "As", "In", "In", "Ge", "Ge", "Ge", "Ge", "Ge", "Ge", "W", "Ge", "Ge", "Ge", "Ge", "W", "W", "W", "Ge", "W", "W", "W", "W", "W", "Ge", "W", "Ge", "Ge", "Ge", "Ge", "Ge", "Ge", "Ge", "Ge", "Ge", "Ge", "Ge", "Ge", "Ge", "Ge", "Ge", "Ge", "Ge", "Ge", "Ge", "W", "W", "W", "W", "W", "Ge", "Ge", "Ge", "Ge", "Ge", "Ge", "Ge", "Ge", "Ge", "Ge", "W", "W", "W", "W", "W"], "cartesian_positions_angstrom": [[-11.655, -9.406, -18.174], [-3.355, 0.027, -18.252], [-6.025, -9.378, -18.178], [-6.088, 0.009, -18.198], [-10.203, -7.009, -18.32], [-7.504, -7.06, -18.309], [-1.943, -2.321, -18.194], [-7.498, -2.271, -18.222], [-4.737, -2.344, -18.393], [-6.07, -4.654, -18.232], [-3.399, -4.637, -18.096], [-8.865, -4.662, -18.238], [-8.839, -9.382, -18.176], [-0.567, 0.067, -18.377], [-4.66, -7.043, -18.259], [-2.298, -0.699, -15.896], [-4.687, -10.7, -15.914], [-4.671, 0.041, -16.0], [-8.827, -6.991, -16.091], [-6.116, -6.577, -16.111], [-8.76, -2.343, -16.004], [-5.502, -2.609, -15.99], [-1.985, -4.673, -15.916], [-3.206, -7.016, -15.973], [-7.048, -0.552, -15.341], [-7.576, -9.434, -15.803], [-10.147, -9.456, -15.8], [-7.72, -4.65, -15.809], [-4.341, -7.189, -13.639], [-2.072, -2.848, -13.659], [-4.015, -1.001, -13.555], [-7.936, -1.662, -13.29], [-8.508, -7.214, -13.471], [-5.685, -3.061, -13.369], [-6.413, -8.858, -13.458], [-10.565, -8.842, -13.217], [-2.106, -4.467, -11.549], [-4.104, -5.932, -11.477], [-8.359, -5.835, -11.49], [-6.176, -4.652, -11.388], [-4.074, 0.051, -11.362], [-8.289, -0.085, -11.398], [-6.14, -10.462, -11.407], [-10.384, -10.559, -11.303], [-4.072, -7.238, -9.368], [-8.281, -7.22, -9.401], [-4.138, -1.355, -9.336], [-8.311, -1.405, -9.32], [-2.09, -2.976, -9.373], [-6.208, -2.964, -9.358], [-6.17, -8.799, -9.368], [-10.335, -8.856, -9.305], [-8.309, -0.004, -7.272], [-4.128, -5.899, -7.275], [-8.288, -5.911, -7.286], [-4.134, 0.003, -7.265], [-6.22, -10.43, -7.297], [-2.054, -4.557, -7.283], [-6.21, -4.558, -7.275], [-10.374, -10.468, -7.252], [-8.311, -7.249, -5.194], [-4.156, -7.249, -5.194], [-4.156, -1.348, -5.194], [-8.311, -1.348, -5.194], [-10.389, -8.852, -5.194], [-6.233, -8.852, -5.194], [-6.233, -2.951, -5.194], [-2.078, -2.951, -5.194], [-8.311, -5.901, -3.117], [-10.389, -10.455, -3.117], [-4.156, -5.901, -3.117], [-6.233, -10.455, -3.117], [-4.156, 0.0, -3.117], [-6.233, -4.554, -3.117], [0.0, 0.0, -3.117], [-2.078, -4.554, -3.117], [-8.311, -7.249, -1.039], [-4.156, -7.249, -1.039], [-4.156, -1.348, -1.039], [-8.311, -1.348, -1.039], [-10.389, -8.852, -1.039], [-6.233, -8.852, -1.039], [-6.233, -2.951, -1.039], [-2.078, -2.951, -1.039], [-8.311, -5.901, 1.039], [-10.389, -10.455, 1.039], [-4.156, -5.901, 1.039], [-6.233, -10.455, 1.039], [-4.156, 0.0, 1.039], [-6.233, -4.554, 1.039], [0.0, 0.0, 1.039], [-2.078, -4.554, 1.039], [-8.311, -7.249, 3.117], [-4.156, -7.249, 3.117], [-4.156, -1.348, 3.117], [-8.311, -1.348, 3.117], [-10.389, -8.852, 3.117], [-6.233, -8.852, 3.117], [-6.233, -2.951, 3.117], [-2.078, -2.951, 3.117], [-8.311, -5.901, 5.194], [-10.389, -10.455, 5.194], [-4.156, -5.901, 5.194], [-6.233, -10.455, 5.194], [-4.156, 0.0, 5.194], [-6.233, -4.554, 5.194], [0.0, 0.0, 5.194], [-2.078, -4.554, 5.194], [-4.186, -1.372, 7.18], [-8.334, -7.309, 7.228], [-4.2, -7.263, 7.258], [-8.299, -1.328, 7.345], [-10.449, -8.829, 7.239], [-2.084, -2.939, 7.306], [-6.255, -2.977, 7.315], [-6.238, -8.903, 7.322], [-4.306, 0.056, 9.162], [-8.29, -5.952, 9.266], [-4.108, -6.041, 9.4], [-6.184, -4.684, 9.328], [-2.093, -4.578, 9.379], [-10.428, -10.256, 9.418], [-8.218, -0.023, 9.497], [-6.251, -10.577, 9.381], [-4.982, -1.542, 10.873], [-8.249, -7.002, 11.508], [-10.401, -8.622, 11.525], [-6.665, -9.126, 11.567], [-4.46, -7.37, 11.568], [-7.469, -1.371, 11.538], [-2.964, -3.37, 11.571], [-7.287, -4.04, 11.658], [-3.142, -0.306, 12.034], [-4.695, -5.804, 13.599], [-10.234, -10.605, 13.946], [-4.582, -10.574, 13.954], [-1.841, -1.187, 14.092], [-10.306, -5.858, 14.025], [-7.473, -5.869, 14.036], [-4.644, -1.163, 14.056], [-8.845, -3.5, 14.031], [-8.786, -8.252, 14.113], [-6.012, -3.419, 14.076], [-7.392, -10.538, 14.144], [-7.423, -1.117, 14.183], [-3.259, -8.23, 14.12], [-6.02, -8.167, 14.167], [-3.253, -3.511, 14.256], [-11.545, -10.559, 16.429], [-7.389, -3.489, 16.417], [-3.249, -1.111, 16.442], [-3.215, -5.869, 16.475], [-6.034, -5.854, 16.318], [-7.39, -8.225, 16.466], [-6.013, -10.57, 16.358], [-8.752, -5.846, 16.327], [-8.776, -10.566, 16.364], [-10.19, -8.207, 16.403], [-0.445, -1.129, 16.408], [-6.036, -1.118, 16.404], [-4.577, -8.202, 16.392], [-1.869, -3.5, 16.424], [-4.621, -3.523, 16.414], [-8.739, -8.209, 18.761], [-4.591, -10.575, 18.727], [-4.59, -1.129, 18.744], [-8.737, -3.498, 18.757], [-4.596, -5.853, 18.733], [-6.052, -8.209, 18.748], [-10.206, -10.575, 18.735], [-1.908, -1.128, 18.746], [-6.057, -3.497, 18.738], [-10.205, -5.859, 18.713], [-3.242, -8.229, 18.778], [-7.399, -10.572, 18.753], [-7.402, -1.132, 18.761], [-3.246, -3.493, 18.767], [-7.393, -5.85, 18.726], [-8.746, -10.571, 21.077], [-0.449, -1.137, 21.076], [-4.621, -3.474, 21.128], [-8.745, -5.849, 21.05], [-4.596, -8.224, 21.111], [-6.052, -10.571, 21.08], [-6.044, -1.14, 21.064], [-1.911, -3.48, 21.089], [-6.052, -5.852, 21.056], [-10.204, -8.225, 21.111], [-11.567, -10.552, 21.096], [-3.259, -1.148, 21.061], [-7.408, -3.55, 21.082], [-3.239, -5.862, 21.069], [-7.4, -8.154, 21.093]]}}, {"contact_face": "(001)", "contact_strains_percent": [2.4, -3.6], "area_angstrom2": 98.1, "formula": "Al24As53Ge61In28W27", "electron_barrier_eV": 0.54, "hole_barrier_eV": 0.82, "interface_energy_J_per_m2": 1.3, "rough_electron_barriers_at_the_semiconductors_upper_and_lower_faces_from_the_field_in_its_middle_eV": [0.6, 0.49], "k_mesh": [4, 2, 1], "largest_force_eV_per_angstrom": 0.075, "relaxation_settled": true, "thickest_mixed_layer_angstrom": 0.0, "contact_atoms": 88, "contact_atoms_over_3.6_angstrom_from_the_semiconductors": 69, "structure_from_the_learned_potential": {"lattice_angstrom": [[4.156, 5.901, 0.0], [-12.467, 5.901, 0.0], [0.153, 3.652, 42.515]], "species": ["Ge", "Ge", "Ge", "Ge", "Ge", "Ge", "Ge", "Ge", "Ge", "W", "W", "W", "W", "W", "W", "W", "W", "W", "Ge", "Ge", "Ge", "Ge", "Ge", "Ge", "Ge", "Ge", "Ge", "As", "As", "In", "As", "In", "As", "In", "As", "In", "Al", "As", "Al", "Al", "As", "As", "Al", "As", "As", "As", "As", "As", "In", "In", "In", "In", "Al", "Al", "Al", "Al", "As", "As", "As", "As", "As", "As", "As", "As", "In", "In", "In", "In", "Al", "As", "Al", "As", "Al", "As", "Al", "As", "As", "As", "As", "As", "In", "In", "In", "In", "Al", "As", "Al", "As", "Al", "As", "Al", "As", "As", "As", "As", "As", "In", "In", "In", "In", "Al", "As", "Al", "As", "Al", "As", "Al", "As", "As", "As", "As", "As", "In", "In", "In", "In", "Al", "Al", "Al", "As", "Al", "As", "As", "As", "As", "As", "As", "In", "In", "In", "As", "In", "Ge", "Ge", "Ge", "Ge", "Ge", "Ge", "Ge", "Ge", "Ge", "Ge", "Ge", "Ge", "Ge", "Ge", "Ge", "Ge", "W", "W", "W", "W", "W", "W", "W", "W", "W", "Ge", "Ge", "Ge", "Ge", "Ge", "Ge", "Ge", "Ge", "Ge", "Ge", "Ge", "Ge", "Ge", "Ge", "Ge", "Ge", "Ge", "Ge", "W", "W", "W", "W", "W", "W", "W", "W", "W", "Ge", "Ge", "Ge", "Ge", "Ge", "Ge", "Ge", "Ge", "Ge"], "cartesian_positions_angstrom": [[-2.603, 2.633, -18.823], [1.091, 5.3, -18.813], [-8.169, 10.575, -18.808], [-4.922, 9.906, -18.776], [0.619, 2.004, -18.788], [-5.863, 3.314, -18.755], [-8.62, 7.309, -18.725], [-5.356, 6.635, -18.62], [-2.126, 5.92, -18.592], [-3.964, 4.521, -17.568], [-0.706, 3.885, -17.575], [-10.024, 9.277, -17.534], [-7.264, 5.361, -17.512], [-10.488, 5.979, -17.516], [-6.804, 8.677, -17.505], [-0.238, 7.219, -17.503], [2.923, 6.596, -17.489], [-3.533, 7.968, -17.438], [-2.589, 2.712, -16.107], [0.953, 5.291, -16.091], [-4.902, 10.005, -16.072], [-8.181, 10.594, -16.058], [-5.905, 3.783, -16.056], [0.636, 1.986, -16.035], [-8.918, 7.371, -15.919], [-6.351, 7.019, -15.579], [-3.943, 5.996, -15.498], [-1.744, 7.238, -15.458], [0.188, 4.755, -13.632], [-10.496, 8.676, -13.659], [-8.34, 10.247, -13.55], [-1.975, 3.21, -13.582], [-8.519, 4.313, -13.512], [-6.371, 8.527, -13.324], [-4.056, 4.817, -13.277], [-6.166, 3.178, -13.302], [-8.332, 11.756, -11.545], [-1.98, 1.468, -11.568], [0.123, 6.005, -11.494], [-8.431, 5.743, -11.446], [-10.425, 7.178, -11.508], [-1.978, 7.328, -11.357], [-4.102, 6.048, -11.214], [-6.34, 7.058, -11.224], [0.058, 4.614, -9.416], [-8.359, 10.463, -9.408], [-8.375, 4.476, -9.326], [-4.084, 4.563, -9.269], [-10.406, 8.816, -9.417], [-1.995, 2.976, -9.395], [-6.327, 8.823, -9.285], [-2.041, 8.915, -9.278], [-8.322, 11.792, -7.291], [0.031, 5.903, -7.284], [-8.343, 5.882, -7.272], [-4.134, 5.925, -7.227], [-10.404, 7.25, -7.301], [-2.057, 1.369, -7.306], [-2.05, 7.25, -7.259], [-6.255, 7.21, -7.237], [-8.311, 4.554, -5.194], [-4.156, 4.554, -5.194], [-8.311, 10.455, -5.194], [0.0, 4.554, -5.194], [-6.233, 8.852, -5.194], [-6.233, 2.951, -5.194], [2.078, 2.951, -5.194], [-2.078, 2.951, -5.194], [-8.311, 5.901, -3.117], [-6.233, 7.249, -3.117], [-4.156, 5.901, -3.117], [-2.078, 7.249, -3.117], [4.156, 5.901, -3.117], [-10.389, 7.249, -3.117], [0.0, 5.901, -3.117], [-2.078, 1.348, -3.117], [-8.311, 4.554, -1.039], [-4.156, 4.554, -1.039], [-8.311, 10.455, -1.039], [0.0, 4.554, -1.039], [-6.233, 8.852, -1.039], [-6.233, 2.951, -1.039], [2.078, 2.951, -1.039], [-2.078, 2.951, -1.039], [-8.311, 5.901, 1.039], [-6.233, 7.249, 1.039], [-4.156, 5.901, 1.039], [-2.078, 7.249, 1.039], [4.156, 5.901, 1.039], [-10.389, 7.249, 1.039], [0.0, 5.901, 1.039], [-2.078, 1.348, 1.039], [-8.311, 4.554, 3.117], [-4.156, 4.554, 3.117], [-8.311, 10.455, 3.117], [0.0, 4.554, 3.117], [-6.233, 8.852, 3.117], [-6.233, 2.951, 3.117], [2.078, 2.951, 3.117], [-2.078, 2.951, 3.117], [-8.311, 5.901, 5.194], [-6.233, 7.249, 5.194], [-4.156, 5.901, 5.194], [-2.078, 7.249, 5.194], [4.156, 5.901, 5.194], [-10.389, 7.249, 5.194], [0.0, 5.901, 5.194], [-2.078, 1.348, 5.194], [-8.331, 4.467, 7.195], [0.021, 4.563, 7.273], [-4.136, 4.52, 7.289], [-8.336, 10.495, 7.28], [-10.383, 8.861, 7.256], [-6.292, 8.846, 7.258], [-2.062, 8.814, 7.302], [-2.053, 2.927, 7.332], [-8.366, 5.795, 9.232], [0.095, 5.962, 9.303], [-8.323, 11.896, 9.321], [-6.309, 7.126, 9.236], [-4.194, 5.863, 9.365], [-10.368, 7.255, 9.339], [-2.05, 7.165, 9.387], [-2.061, 1.518, 9.588], [-4.234, 10.056, 11.108], [-8.169, 10.353, 11.256], [0.088, 4.603, 11.368], [-10.317, 8.867, 11.434], [-1.98, 8.773, 11.457], [-6.295, 8.481, 11.46], [-4.359, 4.821, 11.642], [-2.141, 3.222, 11.844], [-5.987, 6.386, 13.091], [0.552, 6.186, 13.159], [-8.269, 5.31, 13.21], [-7.941, 11.717, 13.246], [-9.942, 7.087, 13.322], [-1.461, 1.504, 13.85], [-1.384, 7.588, 13.862], [-5.081, 10.238, 15.451], [-5.632, 6.941, 15.491], [-2.574, 6.24, 15.471], [-6.154, 3.697, 15.48], [-8.402, 10.827, 15.503], [0.399, 2.457, 15.474], [0.73, 5.52, 15.505], [-2.907, 3.073, 15.481], [-8.929, 7.661, 15.527], [-1.53, 1.064, 16.8], [-7.034, 8.942, 16.879], [-0.62, 7.624, 16.844], [-4.339, 5.023, 16.916], [2.197, 3.706, 16.926], [-3.841, 8.302, 16.936], [-10.749, 6.324, 16.94], [-1.089, 4.347, 16.944], [-7.543, 5.708, 16.973], [-2.937, 3.02, 18.156], [0.788, 5.686, 18.173], [0.309, 2.379, 18.153], [-6.157, 3.7, 18.194], [-2.451, 6.322, 18.17], [-5.227, 10.265, 18.2], [-5.673, 6.985, 18.218], [-8.449, 10.925, 18.196], [-8.89, 7.652, 18.213], [-4.299, 5.007, 19.614], [-0.614, 7.628, 19.6], [-1.071, 4.352, 19.599], [-7.532, 5.673, 19.641], [-3.838, 8.289, 19.627], [-10.756, 6.341, 19.623], [-7.062, 8.959, 19.628], [-1.525, 1.084, 19.602], [2.16, 3.705, 19.613], [-5.693, 6.982, 20.978], [-6.149, 3.7, 20.966], [-2.456, 6.314, 20.939], [-8.914, 7.651, 20.977], [-5.225, 10.271, 20.983], [0.313, 2.397, 20.954], [-8.457, 10.929, 20.95], [-2.918, 3.04, 20.936], [0.777, 5.67, 20.933], [-4.332, 5.004, 22.309], [-0.618, 7.646, 22.291], [-1.065, 4.356, 22.286], [-7.533, 5.64, 22.351], [-3.836, 8.317, 22.318], [-10.755, 6.31, 22.321], [-7.046, 8.968, 22.33], [-1.532, 1.069, 22.295], [2.179, 3.712, 22.306]]}, "structure_relaxed_in_r2scan": {"lattice_angstrom": [[4.156, 5.901, 0.0], [-12.467, 5.901, 0.0], [0.073, 3.707, 42.573]], "species": ["Ge", "Ge", "Ge", "Ge", "Ge", "Ge", "Ge", "Ge", "Ge", "W", "W", "W", "W", "W", "W", "W", "W", "W", "Ge", "Ge", "Ge", "Ge", "Ge", "Ge", "Ge", "Ge", "Ge", "As", "As", "In", "As", "In", "As", "In", "As", "In", "Al", "As", "Al", "Al", "As", "As", "Al", "As", "As", "As", "As", "As", "In", "In", "In", "In", "Al", "Al", "Al", "Al", "As", "As", "As", "As", "As", "As", "As", "As", "In", "In", "In", "In", "Al", "As", "Al", "As", "Al", "As", "Al", "As", "As", "As", "As", "As", "In", "In", "In", "In", "Al", "As", "Al", "As", "Al", "As", "Al", "As", "As", "As", "As", "As", "In", "In", "In", "In", "Al", "As", "Al", "As", "Al", "As", "Al", "As", "As", "As", "As", "As", "In", "In", "In", "In", "Al", "Al", "Al", "As", "Al", "As", "As", "As", "As", "As", "As", "In", "In", "In", "As", "In", "Ge", "Ge", "Ge", "Ge", "Ge", "Ge", "Ge", "Ge", "Ge", "Ge", "Ge", "Ge", "Ge", "Ge", "Ge", "Ge", "W", "W", "W", "W", "W", "W", "W", "W", "W", "Ge", "Ge", "Ge", "Ge", "Ge", "Ge", "Ge", "Ge", "Ge", "Ge", "Ge", "Ge", "Ge", "Ge", "Ge", "Ge", "Ge", "Ge", "W", "W", "W", "W", "W", "W", "W", "W", "W", "Ge", "Ge", "Ge", "Ge", "Ge", "Ge", "Ge", "Ge", "Ge"], "cartesian_positions_angstrom": [[-2.563, 2.588, -18.844], [1.128, 5.265, -18.84], [-8.124, 10.524, -18.807], [-4.836, 9.875, -18.799], [0.658, 1.948, -18.771], [-5.793, 3.307, -18.785], [-8.562, 7.268, -18.626], [-5.294, 6.617, -18.631], [-2.056, 5.88, -18.642], [-3.896, 4.494, -17.571], [-0.66, 3.84, -17.638], [-9.996, 9.258, -17.486], [-7.177, 5.284, -17.519], [-10.459, 5.914, -17.466], [-6.693, 8.681, -17.526], [-0.171, 7.2, -17.486], [2.898, 6.543, -17.461], [-3.44, 7.919, -17.465], [-2.523, 2.744, -16.1], [0.891, 5.241, -16.076], [-4.807, 9.965, -16.088], [-8.18, 10.558, -16.046], [-5.817, 3.69, -16.094], [0.538, 1.88, -15.975], [-9.377, 7.368, -15.646], [-6.67, 6.994, -15.569], [-4.249, 6.092, -15.563], [-1.767, 7.225, -15.465], [0.162, 4.737, -13.61], [-10.457, 8.771, -13.539], [-8.315, 10.35, -13.539], [-1.999, 3.176, -13.592], [-8.53, 4.241, -13.542], [-6.438, 8.519, -13.378], [-4.056, 4.832, -13.333], [-6.146, 3.182, -13.316], [-8.316, 11.815, -11.527], [-1.991, 1.49, -11.546], [0.124, 6.006, -11.494], [-8.441, 5.74, -11.488], [-10.405, 7.211, -11.445], [-1.981, 7.324, -11.384], [-4.118, 6.04, -11.262], [-6.361, 7.062, -11.261], [0.055, 4.619, -9.411], [-8.345, 10.481, -9.409], [-8.371, 4.469, -9.36], [-4.094, 4.584, -9.284], [-10.394, 8.841, -9.376], [-2.009, 2.993, -9.388], [-6.329, 8.817, -9.312], [-2.035, 8.91, -9.305], [-8.322, 11.8, -7.292], [0.026, 5.912, -7.285], [-8.341, 5.872, -7.292], [-4.142, 5.928, -7.236], [-10.399, 7.252, -7.286], [-2.061, 1.381, -7.301], [-2.056, 7.263, -7.266], [-6.261, 7.221, -7.245], [-8.311, 4.554, -5.194], [-4.156, 4.554, -5.194], [-8.311, 10.455, -5.194], [0.0, 4.554, -5.194], [-6.233, 8.852, -5.194], [-6.233, 2.951, -5.194], [2.078, 2.951, -5.194], [-2.078, 2.951, -5.194], [-8.311, 5.901, -3.117], [-6.233, 7.249, -3.117], [-4.156, 5.901, -3.117], [-2.078, 7.249, -3.117], [4.156, 5.901, -3.117], [-10.389, 7.249, -3.117], [0.0, 5.901, -3.117], [-2.078, 1.348, -3.117], [-8.311, 4.554, -1.039], [-4.156, 4.554, -1.039], [-8.311, 10.455, -1.039], [0.0, 4.554, -1.039], [-6.233, 8.852, -1.039], [-6.233, 2.951, -1.039], [2.078, 2.951, -1.039], [-2.078, 2.951, -1.039], [-8.311, 5.901, 1.039], [-6.233, 7.249, 1.039], [-4.156, 5.901, 1.039], [-2.078, 7.249, 1.039], [4.156, 5.901, 1.039], [-10.389, 7.249, 1.039], [0.0, 5.901, 1.039], [-2.078, 1.348, 1.039], [-8.311, 4.554, 3.117], [-4.156, 4.554, 3.117], [-8.311, 10.455, 3.117], [0.0, 4.554, 3.117], [-6.233, 8.852, 3.117], [-6.233, 2.951, 3.117], [2.078, 2.951, 3.117], [-2.078, 2.951, 3.117], [-8.311, 5.901, 5.194], [-6.233, 7.249, 5.194], [-4.156, 5.901, 5.194], [-2.078, 7.249, 5.194], [4.156, 5.901, 5.194], [-10.389, 7.249, 5.194], [0.0, 5.901, 5.194], [-2.078, 1.348, 5.194], [-8.312, 4.47, 7.193], [0.04, 4.559, 7.262], [-4.118, 4.528, 7.284], [-8.319, 10.494, 7.279], [-10.363, 8.852, 7.265], [-6.274, 8.847, 7.26], [-2.041, 8.818, 7.306], [-2.037, 2.922, 7.342], [-8.329, 5.779, 9.251], [0.123, 5.974, 9.287], [-8.296, 11.884, 9.336], [-6.279, 7.134, 9.228], [-4.168, 5.865, 9.375], [-10.332, 7.24, 9.336], [-2.025, 7.181, 9.374], [-2.029, 1.516, 9.588], [-4.177, 10.025, 11.118], [-8.144, 10.328, 11.264], [0.118, 4.566, 11.315], [-10.29, 8.836, 11.434], [-1.897, 8.759, 11.482], [-6.258, 8.467, 11.467], [-4.306, 4.852, 11.652], [-2.117, 3.228, 11.864], [-5.98, 6.397, 13.116], [0.541, 6.055, 13.166], [-8.276, 5.343, 13.188], [-7.993, 11.71, 13.243], [-9.995, 7.098, 13.34], [-1.556, 1.436, 13.769], [-1.309, 7.52, 13.824], [-4.927, 10.21, 15.395], [-5.702, 6.898, 15.504], [-2.622, 6.305, 15.483], [-6.199, 3.642, 15.457], [-8.333, 10.842, 15.503], [0.41, 2.538, 15.443], [0.652, 5.432, 15.495], [-2.95, 3.114, 15.402], [-9.026, 7.681, 15.544], [-1.545, 1.063, 16.654], [-7.02, 8.936, 16.757], [-0.635, 7.613, 16.818], [-4.397, 5.016, 16.889], [2.205, 3.737, 16.974], [-3.881, 8.288, 16.954], [-10.76, 6.326, 17.03], [-1.134, 4.334, 16.982], [-7.597, 5.777, 17.037], [-2.978, 2.994, 18.142], [0.774, 5.712, 18.176], [0.277, 2.371, 18.149], [-6.206, 3.71, 18.19], [-2.487, 6.324, 18.184], [-5.264, 10.27, 18.214], [-5.689, 6.984, 18.246], [-8.483, 10.968, 18.242], [-8.896, 7.704, 18.246], [-4.326, 5.009, 19.635], [-0.649, 7.634, 19.628], [-1.099, 4.363, 19.633], [-7.553, 5.677, 19.684], [-3.861, 8.294, 19.665], [-10.762, 6.358, 19.678], [-7.08, 8.968, 19.684], [-1.553, 1.103, 19.659], [2.121, 3.718, 19.66], [-5.718, 6.992, 21.007], [-6.157, 3.702, 20.988], [-2.482, 6.316, 20.975], [-8.952, 7.682, 21.025], [-5.23, 10.268, 21.015], [0.269, 2.421, 21.011], [-8.472, 10.944, 20.998], [-2.946, 3.043, 20.965], [0.76, 5.672, 20.977], [-4.36, 5.023, 22.327], [-0.651, 7.648, 22.313], [-1.095, 4.365, 22.32], [-7.561, 5.661, 22.376], [-3.859, 8.35, 22.35], [-10.778, 6.311, 22.374], [-7.073, 9.006, 22.368], [-1.553, 1.056, 22.344], [2.163, 3.727, 22.361]]}}], "notes_on_the_results": {"notes": ["the search could add or remove atoms at the chemical potentials given, as if from a reservoir, and the interface energy includes what that gained; had the two crystals been their only source, with pure elements left over or the alloy's proportions shifted, the same cells would give 1.35 J/m², or less if those elements reacted in turn"]}, "run_times": ["structure search with the learned potential PET-MAD, 5 runs (193 to 214 atoms): 727 to 1,171 s each on 16 vCPUs (AMD EPYC).", "r²SCAN relaxation in our DFT code, 4 runs (193 to 214 atoms): 306 to 1,479 s each on 60 vCPUs (AMD EPYC, Intel Xeon).", "r²SCAN single point in our DFT code (214 atoms): 1,894 s on 60 vCPUs (Intel Xeon).", "r²SCAN single point in our DFT code, 3 runs (193 to 194 atoms): 198 to 258 s each on 60 vCPUs (AMD EPYC, Intel Xeon)."]}